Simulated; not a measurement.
{"formula": "Ba5(PO4)3F", "space_group": "P6_3/m", "property": "second-order optical susceptibility", "method": {"name": "the symmetry of the structure as r²SCAN relaxed it, within 0.03 Å", "program": "dft", "known_error": "It is exact for that structure, but the relaxation can lose a weak distortion, and can't find one that the starting structure's symmetry forbids."}, "notes": ["The remaining notes are on the crystal's structure and ground state.", "The gap in r²SCAN is typically 20 to 30% too narrow, by our tests."], "structure": {"cell": {"a": 10.186, "c": 7.757}, "sites": [["Ba", "4f", "1/3", "2/3", 0.0001], ["Ba", "6h", 0.2597, 0.0193, 0.25], ["P", "6h", 0.0339, 0.6317, 0.25], ["O", "6h", 0.1194, 0.5417, 0.25], ["O", "6h", 0.4797, 0.3406, 0.25], ["O", "12i", 0.0812, 0.7339, 0.0881], ["F", "2a", 0, 0, 0.25]], "relaxed_in": "r²SCAN", "starting_structure": "a calculated one from the Materials Project"}, "values": {"powder_d_pm_per_V": 0.0, "largest_d_with_pump_and_harmonic_polarised_alike_pm_per_V": 0.0}, "ground_state": {"method": "r²SCAN", "program": "dft", "energy_above_hull_meV_per_atom": 0, "magnetic_order": "none"}, "notes_on_the_results": {"notes": ["It is zero, since the crystal has an inversion centre.", "The remaining notes are on the crystal's structure and ground state.", "The crystal's relaxation began in space group P6_3 with 42 atoms in the primitive cell, and ended within 0.03 Å of the higher symmetry of space group P6_3/m."]}}